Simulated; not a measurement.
{"formula": "Y3Mg3Rh2Ga", "space_group": "P-62m", "property": "optical response and colour of a metal", "method": {"name": "r²SCAN", "program": "dft", "known_error": "In our tests on 21 metals, its reflectance near 633 nm missed the measured one by 4 percentage points in the median, but by 19 to 28 in copper, TiN and AuAl₂, and in an earlier test by 38 in VN."}, "notes": ["The spectrum is that of independent particles, without local fields or spin–orbit coupling. The free electrons' damping isn't calculated, but taken as 0.1 eV. The transitions between bands are smeared by 0.1 eV, and their lifetimes, which would smooth peaks and dips, are left out.", "A reflectance is a flat surface's at normal incidence, and the colour is that of its mirror reflection in daylight. They and ε are means over polarisations. The film is free-standing and has that mean ε, and the sunlight is AM1.5G. The sphere is far smaller than the wavelength, and a value for a range is a mean over photon energy.", "The lowest plasmon is taken as the first energy at which ε₁ rises through zero with an ε₂ under 2, or under 5 if that zero is sharp. The strongest peak of energy loss can lie far higher. Over 8 eV ε₁ often grazes zero, so the plasmon can be many eV wide, and another zero could have counted. Its energy hasn't been tested against measurement."], "structure": {"cell": {"a": 7.294, "c": 4.139}, "sites": [["Y", "3f", 0.4197, 0, 0], ["Mg", "3g", 0.7516, 0, 0.5], ["Rh", "2d", "1/3", "2/3", 0.5], ["Ga", "1a", 0, 0, 0]], "relaxed_in": "r²SCAN", "starting_structure": "a calculated one from the Open Quantum Materials Database"}, "values": {"unscreened_plasma_energy_of_free_electrons_eV": 3.45, "least_unscreened_plasma_energy_over_polarisations_eV": 2.81, "polarisation_of_plasmon_and_onset": "along c", "lowest_plasmon_eV": 13.02, "interband_onset_eV": null, "reflectance_percent": {"450 nm": 59, "550 nm": 59, "633 nm": 58, "650 nm": 59}, "permittivity_at_633_nm": {"ε1": -4.4, "ε2": 21}, "interband_ε2": {"0.5 eV": 78, "0.75 eV": 45, "1 eV": 30, "1.25 eV": 24, "1.5 eV": 30, "2 eV": 21, "3 eV": 12, "5 eV": 5.1}, "plasmonic_quality_−ε1/ε2_at_633_nm": 0.21, "colour_CIELAB": {"L*": 81, "a*": 1, "b*": -1, "C*": 1}, "sunlight_absorbed_by_an_opaque_piece_percent": 38, "daylight_through_a_10_nm_film_percent": 22, "width_of_hyperbolic_range_eV": 0.0, "absorption_of_a_small_sphere_in_water_um2_per_um3": {"400 to 700 nm": 16, "700 to 1350 nm": 5.2}, "mean_interband_ε2_from_800_to_2500_nm": 36}, "ground_state": {"method": "r²SCAN", "program": "dft", "energy_above_hull_meV_per_atom": 66, "magnetic_order": "none"}, "notes_on_the_results": {"notes": ["The free electrons' plasma energy is 3.45 eV (2.8 across c and 4.5 along c). The plasmon is given for light polarised along c, where the crystal conducts best. That polarisation's ε₁ first rises through zero at 1.35 eV, but with an ε₂ of 16 that is too damped to count as a plasmon. The lowest zero that is sharp, or has little loss, is the plasmon at 13.02 eV.", "Up to 8 eV, the mean ε₂ of the transitions between bands has a local peak of 32 at 1.6 eV. For light polarised along c, the ε₂ of the transitions between bands is already over 1 at 0.3 eV, the lowest energy that is looked at, so no onset is given. A clear window, in which it stays under 1 just above the plasmon, is looked for only where the plasmon lies under 5 eV.", "At 633 nm, depending on the polarisation, it reflects 61% across c and 52% along c, a contrast of 9 points.", "The absorption of a small sphere of it in water has no strong, clear peak between 0.5 and 5 eV, but rises to 104 μm² per μm³ by 5 eV. The sphere's plasmon needs ε₁ near −3.5 and a small ε₂.", "From 1.19 eV to 1.35 eV, ε₁ is negative for one polarisation and positive for another, and that is the widest of several such stretches. But to count as hyperbolic it has to be larger in size than ε₂ in both, and no such range is 0.05 eV wide. Within that stretch it comes nearest at 1.30 eV, where ε is 3.3 + 30i across c and −1.8 + 15i along c."]}, "run_times": {"this_property": ["r²SCAN single point with independent-particle optics (9 atoms, 396 k-points, 138 bands, k·p interpolation between the k-points): 94 s on 4 vCPUs (AMD EPYC)."]}}